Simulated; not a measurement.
{"formula": "Ca2LaAgSe4", "space_group": "P2/m", "property": "Seebeck coefficient against doping and temperature", "of": {"carriers": "holes"}, "method": {"name": "Boltzmann equation at a constant relaxation time, on r²SCAN's bands with spin–orbit coupling and without rVV10", "program": "The DFT code and BoltzTraP2 26.3.1", "known_error": "In our only tests with gaps over 1 eV in r²SCAN, on three oxides and TiCoSb, whose gaps reach 2.2 eV, it fell short of all 14 measured coefficients, typically by a third."}, "notes": ["BoltzTraP2 interpolated the bands from 460 k-points that symmetry leaves distinct, and misses further points near the edges by about 1 meV.", "Each mass is that of one parabolic band with as many holes and the same conductivity or Seebeck coefficient.", "While one sign of carrier conducts, the coefficient depends on how the relaxation time changes with energy, and not on its length. The second set of values has scattering in proportion to the density of states, which in doped crystals missed measurements by more, nearly always falling short, and sometimes had the wrong sign.", "Doping only moves the Fermi level in the static crystal's bands, which is crude at 10²¹ per cm³. Phonon drag and polarons are left out, and whether the crystal can be so doped or so heated isn't calculated.", "The remaining notes are on the crystal's structure and ground state.", "r²SCAN+rVV10 puts Cu's and Ag's filled d levels too high, so such a compound's gap is typically 0.6 to 1.1 eV too narrow, and can close."], "caution": "Some of these results are doubtful; see the notes after them.", "structure": {"cell": {"a": 7.123, "b": 4.244, "c": 7.33, "beta": 109.55}, "sites": [["Ag", "1a", 0, 0, 0], ["Ca", "1f", 0, 0.5, 0.5], ["Ca", "1g", 0.5, 0, 0.5], ["La", "1e", 0.5, 0.5, 0], ["Se", "2m", 0.2476, 0, 0.744], ["Se", "2n", 0.2478, 0.5, 0.251]], "relaxed_in": "r²SCAN+rVV10", "starting_structure": "a calculated one from the Alexandria database"}, "values": {"net_doping_per_cm3": [1e+18, 1e+19, 1e+20, 1e+21], "seebeck_coefficient_microvolt_per_K": {"300 K": [601, 404, 221, 108], "600 K": [727, 529, 334, 158], "900 K": [747, 576, 379, 186]}, "seebeck_coefficient_with_scattering_by_density_of_states_microvolt_per_K": {"300 K": [516, 320, 137, 26], "600 K": [634, 436, 243, 92], "900 K": [563, 506, 312, 138]}, "seebeck_coefficient_by_axis_microvolt_per_K": {"best conducting": {"300 K": [580, 382, 196, 129], "600 K": [692, 494, 359, 171], "900 K": [758, 587, 389, 190]}, "second": {"300 K": [631, 434, 254, 75], "600 K": [753, 555, 299, 129], "900 K": [715, 548, 352, 164]}, "third": {"300 K": [733, 538, 365, 169], "600 K": [824, 626, 426, 220], "900 K": [852, 658, 459, 258]}}, "conductivity_over_relaxation_time_1e18_per_ohm_m_s": {"300 K": [0.028, 0.28, 2.6, 20], "600 K": [0.02, 0.2, 2.0, 17], "900 K": [0.016, 0.16, 1.6, 14]}, "conductivity_over_relaxation_time_by_axis_1e18_per_ohm_m_s": {"best conducting": {"300 K": [0.052, 0.51, 4.7, 30], "600 K": [0.029, 0.29, 2.8, 27], "900 K": [0.025, 0.25, 2.5, 23]}, "second": {"300 K": [0.03, 0.3, 3.0, 25], "600 K": [0.028, 0.28, 2.8, 20], "900 K": [0.021, 0.2, 2.0, 16]}, "third": {"300 K": [0.0014, 0.014, 0.16, 3.1], "600 K": [0.0028, 0.028, 0.28, 3.3], "900 K": [0.0034, 0.033, 0.34, 3.6]}}, "undoped_seebeck_coefficient_microvolt_per_K": {"900 K": -384}, "undoped_seebeck_coefficient_with_scattering_by_density_of_states_microvolt_per_K": {"900 K": -724}, "undoped_seebeck_coefficient_by_axis_microvolt_per_K": {"best conducting": {"900 K": -377}, "second": {"900 K": -441}, "third": {"900 K": 520}}, "undoped_conductivity_over_relaxation_time_1e18_per_ohm_m_s": {"900 K": 0.0045}, "undoped_conductivity_over_relaxation_time_by_axis_1e18_per_ohm_m_s": {"best conducting": {"900 K": 0.0069}, "second": {"900 K": 0.0064}, "third": {"900 K": 0.00034}}, "undoped_carriers_of_each_sign_per_cm3": {"900 K": 7.1e+16}, "fermi_level_below_the_valence_band_top_eV": {"300 K": [-0.11, -0.05, 0.01, 0.11], "600 K": [-0.3, -0.18, -0.06, 0.08], "900 K": [-0.52, -0.34, -0.16, 0.04]}, "conductivity_mass_in_electron_masses": {"300 K": [1.0, 1.0, 1.1, 1.4], "600 K": [1.4, 1.4, 1.4, 1.7], "900 K": [1.8, 1.8, 1.8, 2.0]}, "seebeck_mass_in_electron_masses": {"300 K": [2.3, 2.3, 2.5, 4.0], "600 K": [3.0, 3.1, 3.1, 3.3], "900 K": [2.9, 2.9, 2.9, 2.8]}, "highest_power_factor_over_relaxation_time_1e10_W_per_m_K2_s": {"300 K": 23, "600 K": 42, "900 K": 50}, "doping_at_that_power_factor_per_cm3": {"300 K": 1e+21, "600 K": 9e+20, "900 K": 1e+21}, "seebeck_coefficient_at_that_power_factor_microvolt_per_K": {"300 K": 108, "600 K": 163, "900 K": 186}, "gap_of_these_bands_eV": 1.3}, "ground_state": {"method": "r²SCAN+rVV10", "program": "dft", "energy_above_hull_meV_per_atom": 77, "magnetic_order": "none"}, "notes_on_the_results": {"notes": ["The undoped crystal's own electrons and holes change the coefficient by 10 μV/K or more up to 10¹⁸ per cm³ at 900 K, and the second set's often at heavier doping and lower temperature too. Those values hang on the gap, and on giving electrons and holes the same relaxation time. r²SCAN usually makes a gap too narrow. HSE06 gives these bands a gap of 1.75 eV.", "The bands have a gap of 1.30 eV, against a gap of 1.32 eV without spin–orbit coupling. r²SCAN puts empty f bands too low and filled ones too high, so these results would be unreliable if the narrow f bands of La lay near a band edge, which this calculation doesn't tell.", "Within 0.3 eV of their top, the valence bands have maxima at the zone-boundary point k = (0.5, 0, 0) (one valley), at the zone-boundary point k = (0, 0.5, 0) (one valley, 0.10 eV lower) and at the zone-boundary point k = (0, 0, 0.5) (one valley, 0.16 eV lower). Here k is in the reciprocal axes of the conventional cell. Valleys with a barrier of under 15 meV between them count as one.", "The undoped values hang on the gap, and the coefficient above all on the assumption that electrons and holes have the same relaxation time. At 900 K they hold only for a perfect crystal, since a real one's defects can outnumber so few carriers. At 300 and 600 K the gap is too wide for the sums to give them.", "The values without an axis are for grains of all orientations side by side. In so low a symmetry the axes are the conductivity's principal ones, which are found anew at each doping and temperature. It can conduct under 5% as well along the third as it does at best, so the coefficient there is of little use, and a few carriers of the other sign can set it.", "The highest power factor is sought among the dopings of 10¹⁷ to 10²¹ per cm³ that give the coefficient the carriers' own sign, and leave the Fermi level within 0.5 eV of the gap. At 300 and 900 K it is still rising at one of those limits."]}, "run_times": {"this_property": ["r²SCAN single point, 2 runs (8 atoms): 8 s (48 k-points) and 19 s (200 k-points) on 4 vCPUs (AMD EPYC).", "r²SCAN single point with band energies, 3 runs (8 atoms, 48 k-points): from 13 s (bands at 26 k-points) to 20 s (bands at 115 k-points) on 4 vCPUs (AMD EPYC), summing to 50 s.", "r²SCAN+SOC single point with band energies, 3 runs (8 atoms, 48 k-points): from 23 s (bands at 63 k-points) to 88 s (bands at 246 k-points) on 16 vCPUs (Intel Xeon), summing to 3.0 min.", "BoltzTraP2, band interpolation and Boltzmann transport (8 atoms, 7 bands, 460 irreducible k-points): 3 s on 4 vCPUs (AMD EPYC).", "BoltzTraP2, band interpolation and search for valleys (8 atoms, 7 bands, 460 irreducible k-points): 2 s on 4 vCPUs (AMD EPYC).", "Together these used 54 vCPU-minutes."]}}